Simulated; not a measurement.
{"formula": "C9H10N2O", "space_group": "P-1", "property": "relaxed structure and formation energy", "method": {"name": "r²SCAN+rVV10", "program": "dft", "known_error": "On molecular and organic crystals with hydrogen in our tests, none with a Hubbard U, it put 14 formation energies 0.1 eV per atom below their measured enthalpies, and made volumes 5% too small, on average. Its competing phases and elements may have used any of our builds. Put on one zero, their energies agreed within 0.13 meV per atom in nine of ten, but about one magnetic run in fifty ended in another state."}, "notes": ["The hull is built from a list of measured and predicted phases of these elements, in the same method. Most of those were relaxed by a learned potential and then loosely by DFT, which in a few left the potential's cell as it was.", "The formation energy leaves out zero-point energy, which matters with so much hydrogen.", "The cohesive energy is relative to free atoms, and not to free molecules.", "An organic compound can lie far above the hull and still keep, since its bonds change only over high barriers.", "The groups are judged by their atoms' distances, and leave out bonds to metals.", "A label such as C1 counts that element's sites, in the structure's order.", "The formation energy is relative to graphite, H₂ molecules, O₂ molecules and N₂ molecules.", "In a crystal of molecules, the gap in r²SCAN+rVV10 was typically 35 to 45% narrower than by G₀W₀ in our tests."], "values": {"formation_energy_eV_per_atom": -0.134, "energy_above_hull_meV_per_atom": 176, "cohesive_energy_eV_per_atom": 4.92, "band_gap_eV": 3.12, "gap_is_direct": false, "least_direct_gap_eV": 3.18, "density_g_per_cm3": 1.45, "volume_Å3_per_atom": 8.47, "magnetic_order": "none", "covalent_groups_of_non_metals_per_formula_unit": {"C9H10N2O": 1}, "dimensions_of_bonding": 0, "is_polar": false, "nearest_neighbours_Å": {"H–O": 1.0, "C–H": 1.08, "C–N": 1.33, "C–C": 1.37}, "neighbours": {"C1, C2 and C3": "1 H at 1.08 Å and 2 C at 1.37 to 1.41 Å (C–C–C 119 to 121°)", "C4 and C9": "2 C at 1.37 to 1.49 Å and 1 N at 1.37 Å", "C5": "3 H at 1.09 Å and 1 C at 1.48 Å", "C6": "2 N at 1.33 and 1.40 Å and 1 C at 1.40 Å", "C7": "2 H at 1.10 Å (108° apart), 1 O at 1.42 Å and 1 C at 1.49 Å (O–C–C 111°)", "C8": "1 H at 1.08 Å, 1 C at 1.37 Å and 1 N at 1.38 Å (C–C–N 106°)", "H1, H2, H3, H4, H5, H6, H7, H8 and H10": "1 C at 1.08 to 1.10 Å", "H9": "1 O at 1.00 Å, facing 1 N at 1.72 Å (O–H···N 173°)", "O": "1 H at 1.00 Å and 1 C at 1.42 Å", "N1": "3 C (1 at 1.37, 1 at 1.38 and 1 at 1.40 Å)", "N2": "2 C at 1.33 and 1.37 Å (106° apart)"}, "lowest_mixture_of_other_formulas": [{"formula": "C", "share_of_atoms": 0.386}, {"formula": "NH3·H2O", "space_group": "Pbca", "share_of_atoms": 0.318, "formation_energy_eV_per_atom": -0.675}, {"formula": "NH3", "space_group": "P2_13", "share_of_atoms": 0.182, "formation_energy_eV_per_atom": -0.365, "structure_is_from": "the Materials Project"}, {"formula": "CH4", "space_group": "I-43m", "share_of_atoms": 0.114, "formation_energy_eV_per_atom": -0.258, "structure_is_from": "the Materials Project"}], "energy_above_that_mixture_meV_per_atom": 176}, "measured": ["Measured at an unlisted temperature: a = 7.364 Å, b = 8.159 Å, c = 8.397 Å, α = 62.35°, β = 67.29° and γ = 88.39° (Elaatiaoui et al., Acta Crystallographica E, 2014; COD 2240128). The relaxed volume is 8.1% smaller. In the measured cell, the relaxed fractional coordinates put every atom but H within 0.16 Å of its measured place, and every H within 0.33 Å. A measured place of H is often rough, above all where it was found with X-rays, which hardly see H and put it too near the atom that it is bonded to.", "Measured: volume 9.96 Å³/atom (diffraction).", "Measured: volume 9.21 Å³/atom (296 K, diffraction)."], "structure": {"cell": {"a": 7.109, "b": 8.029, "c": 8.185, "alpha": 61.07, "beta": 67.19, "gamma": 86.29}, "sites": [["C", "2i", -0.0055, 0.4339, 0.3207], ["C", "2i", 0.0111, 0.2634, 0.3097], ["C", "2i", 0.119, 0.6031, 0.1599], ["C", "2i", 0.152, 0.2606, 0.1404], ["C", "2i", 0.1818, 0.0885, 0.1155], ["C", "2i", 0.2597, 0.6039, 0.9831], ["C", "2i", 0.3706, 0.2118, 0.5332], ["C", "2i", 0.4192, 0.4721, 0.7898], ["C", "2i", 0.4861, 0.6668, 0.6854], ["H", "2i", 0.0932, 0.8671, 0.5652], ["H", "2i", 0.1198, 0.5709, 0.5424], ["H", "2i", 0.0699, 0.9659, 0.2495], ["H", "2i", 0.1111, 0.7366, 0.1629], ["H", "2i", 0.1648, 0.1131, -0.0214], ["H", "2i", 0.2665, 0.3007, 0.5833], ["H", "2i", 0.277, 0.0979, 0.5484], ["H", "2i", 0.3372, 0.0527, 0.0978], ["H", "2i", 0.4505, -0.014, 0.7209], ["H", "2i", 0.461, 0.3622, 0.7475], ["O", "2i", 0.4821, 0.1283, 0.6585], ["N", "2i", 0.2736, 0.4311, 0.9797], ["N", "2i", 0.39, 0.747, 0.8047]], "relaxed_in": "r²SCAN+rVV10", "before_relaxation": {"source": "a measured one from the Crystallography Open Database", "space_group": "P-1", "cell": {"a": 7.364, "b": 8.159, "c": 8.397, "alpha": 62.35, "beta": 67.29, "gamma": 88.39}, "sites": [["C", "2i", 0.0044, 0.4493, 0.2989], ["C", "2i", 0.0237, 0.2791, 0.2946], ["C", "2i", 0.1228, 0.6139, 0.1413], ["C", "2i", 0.1621, 0.2734, 0.1347], ["C", "2i", 0.1951, 0.1008, 0.1173], ["C", "2i", 0.2643, 0.6131, 0.9706], ["C", "2i", 0.3668, 0.2151, 0.5266], ["C", "2i", 0.4244, 0.4798, 0.79], ["C", "2i", 0.4876, 0.6701, 0.6848], ["H", "2i", 0.0601, 0.8318, 0.5962], ["H", "2i", 0.0907, 0.551, 0.589], ["H", "2i", 0.1013, 0.9943, 0.2355], ["H", "2i", 0.111, 0.7257, 0.1456], ["H", "2i", 0.1764, 0.115, 0.0049], ["H", "2i", 0.2789, 0.2936, 0.5652], ["H", "2i", 0.2849, 0.114, 0.5406], ["H", "2i", 0.3291, 0.0817, 0.1004], ["H", "2i", 0.4295, 0.0229, 0.718], ["H", "2i", 0.4689, 0.3934, 0.7471], ["O", "2i", 0.4645, 0.1377, 0.6541], ["N", "2i", 0.2806, 0.4418, 0.9735], ["N", "2i", 0.3903, 0.753, 0.7961]]}}, "notes_on_the_results": {"notes": ["DFT reaches this structure both by itself and after a learned potential has taken the relaxation's first steps. No distortion of lower symmetry was looked for, except any that an order of spins or orbitals brings, so the crystal may be unstable against one.", "Its volume ends 8% smaller than in the measured structure from which it began. The calculation leaves out thermal and zero-point expansion.", "The strongest bonds, judged by their lengths, form separate C₉H₁₀ON₂ groups, and the shortest contact between those is H–N at 1.72 Å. Between atoms other than H it is O–N at 2.71 Å.", "Another structure of this formula, in space group P-1 too, made of separate C₁₈H₂₀O₂N₄ molecules, lies 59 meV per atom above the crystal.", "No moments survive from a start with parallel spins.", "The band gap is indirect, from Γ to a point near k = (0.22, 0.4, 0.47). The least direct gap lies at a point near k = (0.07, 0.28, 0.25). Here k is in the reciprocal axes of the conventional cell."]}, "run_times": {"relaxation_and_ground_state": ["The learned potential PET-MAD, first guess at the structure, which DFT may not use (44 atoms): 37 s on 4 vCPUs (AMD EPYC).", "r²SCAN+rVV10 single point, 2 runs (44 atoms, 3×3×3 k-mesh, spin-polarised): 13 to 25 s each on 16 vCPUs (Intel Xeon).", "r²SCAN+rVV10 relaxation, 5 runs (44 atoms): from 5 s (36 k-points, 2 steps) to 53 s (3×3×3 k-mesh, 16 steps) on 16 vCPUs, summing to 1.9 min.", "r²SCAN+rVV10 single point with band energies, 3 runs (44 atoms, 36 k-points): from 8 s (bands at 125 k-points) to 13 s (bands at 45 k-points) on 16 vCPUs, summing to 33 s.", "Together these used 52 vCPU-minutes."]}}